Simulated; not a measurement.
{"step": "NH3* + O* → NH2* + OH*", "face": "NiAl(100)", "about": "Part of a network of reactions for the thermal atomic layer deposition of NiAl on itself. The slab was cut from the crystal at rev-vdW-DF2's lattice (a = 2.881 Å), and is 8.6 Å thick, with its lowest 57% of atoms held and Al outermost. In rev-vdW-DF2 its surface energy is 26% above that of the lowest face that was tried, (110), at chemical potentials midway between those of the film's equilibria with its two neighbouring solids. In rev-vdW-DF2's tests of this slab with Cl, CO and an adatom, a finer k-mesh than the energies' moved an energy of adsorption by up to 0.02 eV (1.4%), a wider cell (where the site was the same) by 0.007 eV (0.4%), and more held layers by 0.03 eV (1.9%), where the percentages are of those energies' mean size.", "method": "Plane-wave PAW DFT in our DFT code. rev-vdW-DF2 made the structures and vibrations, from starts that learned potentials proposed, and r²SCAN+rVV10, optB88-vdW and RPBE are single points on those structures. optB88-vdW is close kin to rev-vdW-DF2, so their agreement shows little, and RPBE has no dispersion, so it binds large fragments too weakly. A star marks what is adsorbed. Each fragment is alone in its cell on a clean face, where a film that grows is crowded and rough. Energies are electronic, with no zero-point energy unless they say so. The slab is Al48Ni36, with its lowest 48 atoms held, in a cell of 1.00 nm² by 25 Å, with a dipole correction. Its k-mesh is 2×2 shifted for structures and 3×3 shifted for energies, which are extrapolated from a Gaussian smearing of 0.2 eV. Each energy had a search for lower electronic states. rev-vdW-DF2's also tested for a magnet, and the other methods have spin only where it found one. Wavenumbers are with the slab held still, so by the reduced mass the stretch of a bond to one of its atoms is too low, by up to about half where that atom is much the lighter. Reactants and products are each at their lowest found, and apart, from runs that aren't among those timed here. Atoms count as bonded within 1.22 times the sum of their covalent radii plus 0.1 Å, and hollows of different stacking aren't told apart.", "search": "The learned potential PET-MAD began 18 scans and 40 guesses with the bonds half made, and refined the lowest, which it also tried at 24 other places. Another learned potential climbed from 32 copies of the lowest tops. DFT tried 1 of the lowest paths, and a lower one may exist. Moves between sites and conformers are taken to be faster than the step. One calculator jumped between all these structures, which is the likely cause of any warning on its trajectory's energy.", "known_errors": ["Against 15 barriers of small molecules on Ru, Rh, Ir and NiAl, derived from measurements (three are those of functionals that match molecular beams, one of them RPBE), the mean absolute error was 0.41 eV (46% of the mean size) in rev-vdW-DF2, 0.50 (55%) in r²SCAN+rVV10, 0.35 (39%) in optB88-vdW and 0.16 (18%) in RPBE. On average rev-vdW-DF2 put the 7 from the gas 0.56 eV (77%) too low, the 5 splittings on the surface 0.29 eV (31%) too low and the 3 recombinations 0.28 eV (22%) too high. In rev-vdW-DF2, 29 differences between them of over 0.2 eV (0.87 on average) were 58% off, and 86% had the right sign. So rev-vdW-DF2 missed our pass mark (0.2 eV and 25%, with differences under 50% off and 85% right in sign). RPBE met it. Trends between faces are barely tested. No measured case had a halogen, a precursor or a large ligand, or was on Mo or a silicide.", "A random 162 steps were searched again on PET-MAD alone, about three times as hard and from another seed. In rev-vdW-DF2 its top was over 0.1 eV lower (about 14% of a typical barrier) in 24, and that much higher in 11. Only 10 of the lower ones were converged saddles that lead to the products, and those were at most 0.5 eV lower.", "As a test of the program alone, VASP made r²SCAN+rVV10 single points on the same structures for 1099 steps of smaller fragments without spin. Its barriers differed from our DFT code's by a mean 0.004 eV (0.6% of their mean size), and by at most 0.03."], "outcome": "The top is a saddle that was converged on DFT's forces, with a negative curvature along its mode. DFT relaxations from its two sides gave the structures before and after it. Those could stop at 0.05 eV/Å, so either may be a shelf and no true minimum.", "top_above_the_reactants_eV": {"rev-vdW-DF2": 0.0, "r²SCAN+rVV10": -0.05, "optB88-vdW": 0.04, "RPBE": 0.1, "range": "0.15 eV, of values near zero (0.09 eV without RPBE)"}, "reaction_energy_eV": {"rev-vdW-DF2": -0.55, "r²SCAN+rVV10": -0.66, "optB88-vdW": -0.52, "RPBE": -0.48, "range": "0.18 eV, 33% of their mean size (0.14 eV without RPBE)", "signs": "agree"}, "rates": {"about": "By transition-state theory, at kT/h over the highest in free energy of the top and the two sides, with no tunnelling, diffusion or count of equivalent paths. Where two fragments meet, a constant is per site, and is to be multiplied by both coverages. The adsorbate's atoms vibrate harmonically on a rigid slab, with imaginary modes and those under 50 cm⁻¹ raised to that, which understates the entropy of what is loosely bound.", "°C": [200, 300, 400], "forward": {"rev-vdW-DF2_zero_point_change_to_the_top_eV": -0.13, "rev-vdW-DF2_prefactor_over_the_top_at_300_°C_per_s": "4.3e+11", "log10_rate_constant_per_s": {"rev-vdW-DF2": [13.0, 12.8, 12.6], "r²SCAN+rVV10": [13.0, 13.1, 13.0], "optB88-vdW": [12.6, 12.4, 12.3], "RPBE": [11.9, 11.9, 11.8], "range": [1.1, 1.2, 1.2], "range_without_RPBE": [0.4, 0.7, 0.7]}}, "backward": {"rev-vdW-DF2_zero_point_change_to_the_top_eV": -0.1, "rev-vdW-DF2_prefactor_over_the_top_at_300_°C_per_s": "5.8e+12", "log10_rate_constant_per_s": {"rev-vdW-DF2": [8.0, 8.8, 9.4], "r²SCAN+rVV10": [6.8, 8.2, 9.0], "optB88-vdW": [7.9, 8.8, 9.4], "RPBE": [7.7, 8.6, 9.2], "range": [1.2, 0.6, 0.4], "range_without_RPBE": [1.2, 0.6, 0.4]}}}, "in_rev-vdW-DF2": {"apart": {"NH3*": "N to 1 Al", "O*": "O to 2 Al", "NH2*": "N to 2 Al", "OH*": "O to 2 Al"}, "along_the_path": {"before": {"eV_against_the_top_on_the_structures_mesh": -0.25, "parting_N1–H4_Å": 1.06, "forming_H4–O5_Å": 1.82, "bonded": "N to 1 Al; O to 2 Al"}, "top": {"eV_against_the_top_on_the_structures_mesh": 0.0, "parting_N1–H4_Å": 1.41, "forming_H4–O5_Å": 1.16, "bonded": "N to 1 Al; O to 2 Al"}, "after": {"eV_against_the_top_on_the_structures_mesh": -0.02, "parting_N1–H4_Å": 1.71, "forming_H4–O5_Å": 1.04, "bonded": "N to 1 Al; O to 2 Al"}}, "at_the_top": {"bonds_to_the_slab_Å": {"N1–Al(s)": [1.93], "O5–Al(s)": [1.86, 1.86]}, "own_bonds_Å": {"N1–H2": 1.02, "N1–H3": 1.03, "H4–O5": 1.16}, "bader_charge_e": -1.74, "bader_charges_e": {"N1": -1.41, "H2": 0.35, "H3": 0.35, "H4": 0.56, "O5": -1.57}, "work_function_eV": {"clean": 4.22, "with_it": 3.92}, "largest_move_of_a_slab_atom_Å": 0.23, "wavenumbers_cm-1": "651i 145 203 350 446 455 518 689 727 731 1338 1504 1518 3348 3428", "structure_Å": "N1 0.00 0.00 1.94; H2 0.88 0.13 2.46; H3 -0.59 -0.61 2.51; H4 -0.68 1.22 1.76; O5 -1.36 2.06 1.34; Al(s) 0.20 -0.53 0.10; Al(s) -0.70 3.28 0.09; Al(s) -2.28 1.15 0.01"}}, "notes": ["In r²SCAN+rVV10 the top lies below the reactants or the products, so the barrier is only the rise to the higher of those."], "notes_on_the_results": {"doubts": ["The minimum just before the top, with the reactants side by side, lies 0.23 eV below them apart, so the barrier from there is that much higher."]}, "run_times": ["a search for a fragment's poses with the learned potential PET-MAD (88 atoms): 83 s on 16 vCPUs (AMD EPYC).", "a search for a step's saddles with the learned potential PET-MAD (89 atoms): 1,108 s on 16 vCPUs (AMD EPYC).", "rev-vdW-DF2 search for a saddle and its ends in our DFT code, with the learned potential PET-MAD choosing the steps (89 atoms): 370 s on 16 vCPUs (AMD EPYC).", "rev-vdW-DF2 relaxation of a slab in our DFT code (84 atoms): 53 s on 16 vCPUs (Intel Xeon).", "rev-vdW-DF2 single point on a slab in our DFT code, with a search for lower electronic states, 3 runs (84 to 89 atoms): 25 to 516 s each on 16 vCPUs (AMD EPYC, Intel Xeon).", "r²SCAN+rVV10 single point on a slab in our DFT code, with a search for lower electronic states, 2 runs (84 to 89 atoms): 146 to 214 s each on 16 vCPUs (Intel Xeon).", "optB88-vdW single point on a slab in our DFT code, with a search for lower electronic states, 2 runs (84 to 89 atoms): 37 to 48 s each on 16 vCPUs (AMD EPYC).", "RPBE single point on a slab in our DFT code, with a search for lower electronic states, 2 runs (84 to 89 atoms): 41 to 58 s each on 16 vCPUs (Intel Xeon).", "searches for saddles and their ends with a learned potential, and not DFT (89 atoms): 16 s on one shared H100.", "rev-vdW-DF2 force constants of an adsorbate by finite differences in our DFT code (89 atoms): 499 s on 16 vCPUs (Intel Xeon)."]}